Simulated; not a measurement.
{"formula": "Tl2ZnCl2F2", "space_group": "C2/m", "property": "band gap", "method": {"name": "HSE06, without phonons or spin–orbit coupling, but for the values that name the coupling", "program": "dft", "known_error": "In our tests on ten halides of Tl or Pb, HSE06 without spin–orbit coupling missed the measured gap by 0.3 eV on average, either way."}, "notes": ["HSE06's band edges were sought on its k-mesh, at points where the ground state's bands lie at or near their edges, and where its own levels pointed to a narrower gap. So a place that symmetry doesn't fix is usually taken from those bands, and is only rough.", "The change that spin–orbit coupling makes to the gap is from HSE06 made self-consistent with it.", "In our tests on five halides of Tl or Pb, HSE06's gap with the coupling was 0.4 to 1.0 eV narrower than the measured one.", "Coordinates of k are in the reciprocal axes of the conventional cell."], "structure": {"cell": {"a": 12.24, "b": 3.692, "c": 7.612, "beta": 120.17}, "sites": [["Tl", "4i", 0.173, 0, 0.7102], ["Zn", "2a", 0, 0, 0], ["Cl", "4i", 0.447, 0, 0.7437], ["F", "4i", 0.1738, 0, 0.0561]], "relaxed_in": "r²SCAN+rVV10", "starting_structure": "a calculated one from the Alexandria database"}, "values": {"band_gap_eV": 4.45, "gap_type": "indirect", "valence_top_at": "near k = (1.04, 0.24, −0.34)", "conduction_bottom_at": "near k = (0.8, 0, −0.66)", "least_direct_gap_eV": 4.56, "least_direct_gap_at": "near k = (0.83, 0, −0.69)", "band_gap_with_spin_orbit_eV": 4.3, "least_direct_gap_with_spin_orbit_eV": 4.41}, "ground_state": {"method": "r²SCAN+rVV10", "program": "dft", "energy_above_hull_meV_per_atom": 36, "band_gap_eV": 3.83, "band_gap_with_spin_orbit_eV": 3.68, "magnetic_order": "none"}, "run_times": {"this_property": ["HSE06 single point with band energies, 2 runs (7 atoms): 5 s (45 k-points, bands at 12 k-points) and 9 s (30 k-points, bands at 4 k-points) on 16 vCPUs.", "HSE06+SOC single point with band energies (7 atoms, 30 k-points, bands at 4 k-points): 23 s on 16 vCPUs (AMD EPYC).", "Together these used 9.9 vCPU-minutes."]}}